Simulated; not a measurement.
{"formula": "Cu2Al2Te3Se", "space_group": "C2", "property": "vacancy", "of": {"defect": "Se vacancy", "charge": 0}, "method": {"name": "r²SCAN+rVV10 supercell, relaxed in a fixed cell", "program": "dft", "known_error": "In 25 pure metals the vacancy's energy was 0.3 eV from the measured one on average and up to 1.1 eV off, and five vacancies other than O's in compounds with a gap were 0.2 to 1.1 eV too low; no alloy or metallic compound was checked, and of magnetic compounds only two oxides, whose O vacancies were 0.3 and 0.9 eV too high."}, "notes": ["It is in a supercell of 64 atoms that repeats every 11.8 Å.", "In the compound the chemical potential of Se is at most its element's, and wherever it is lower, the vacancy costs less by as much.", "Only the neutral defect was calculated, though in a crystal with a gap a charged one may cost less.", "The values leave out spin–orbit coupling.", "The remaining notes are on the crystal's structure and ground state.", "r²SCAN+rVV10 puts Cu's and Ag's filled d levels too high, so such a compound's gap is typically 0.6 to 1.1 eV too narrow, and can close."], "values": {"formation_energy_with_its_atom_put_in_its_element_eV": 3.47, "the_same_with_no_atom_moved_eV": 4.55, "element_as": "trigonal Se (space group P3_121)", "change_of_net_moment_muB": 0.0}, "structure": {"cell": {"a": 13.076, "b": 5.901, "c": 5.909, "beta": 116.39}, "sites": [["Cu", "4c", 0.1195, 0, 0.8569], ["Al", "4c", 0.1204, 0.474, 0.3827], ["Te", "2a", 0, 0.7421, 0], ["Te", "4c", 0.2498, 0.7359, 0.7594], ["Se", "2b", 0, 0.236, 0.5]], "relaxed_in": "r²SCAN+rVV10", "starting_structure": "a calculated one from the Open Quantum Materials Database"}, "ground_state": {"method": "r²SCAN+rVV10", "program": "dft", "energy_above_hull_meV_per_atom": 13, "magnetic_order": "none"}, "notes_on_the_results": {"notes": ["Relaxing moves the nearest atoms: 2 Cu by 1.01 Å inwards; 2 Al by 0.43 Å inwards. The distances that shorten by 0.4 Å or more, to under 3.6 Å, are 1 Cu–Cu from 3.98 to 2.45 Å, 2 Al–Cu from 3.96 to 2.66 Å, 2 Al–Cu from 3.96 to 2.81 Å and 1 Al–Al from 3.96 to 3.43 Å.", "The crystal's gap in r²SCAN+rVV10 is 1.41 eV, and the vacancy leaves 2.0 empty states in it, about 0.6 eV above the valence band. Further empty levels lie down to about 0.2 eV under the conduction band, and its filled levels lie in the valence band or near it, so any electrons that it frees lie that low, which doesn't rule out a deep donor.", "A learned potential (PET-OMat) gave DFT its first guess. It also pushed the atoms around this vacancy to look for other minima, and the lowest that it reached in that way led DFT to the form that counts. Such a search can miss a still lower one. Also relaxed: the same site from its first guess, 0.21 eV higher (its largest move is Cu's 0.63 Å and its shortest new contact is Al–Al at 2.86 Å)."]}, "run_times": {"this_property": ["The learned potential PET-OMat, relaxations of a supercell with a vacancy (63 atoms, 1 defect position): 54 s on 16 vCPUs (AMD EPYC).", "r²SCAN+rVV10 relaxation in a fixed cell, 4 runs (5 k-points): from 50 s (63 atoms, 8 steps) to 2.5 min (64 atoms, 4 steps) on 16 vCPUs (Intel Xeon), summing to 5.7 min.", "r²SCAN+rVV10 single point, 8 runs (63 atoms): from 32 s (5 k-points) to 84 s (12 k-points) on 16 vCPUs (Intel Xeon), summing to 8.0 min.", "r²SCAN+rVV10 single point, 2 runs (8 atoms): 16 s (40 k-points) and 34 s (96 k-points) on 4 vCPUs (Intel Xeon).", "Together these used 3.9 vCPU-hours.", "Its runs, timed or not, include those on the perfect crystal, but not any shared ones behind its element's energy."]}}